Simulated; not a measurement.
{"formula": "Na3Er2BiTe6", "space_group": "C2/m", "property": "relaxed structure and formation energy", "method": {"name": "r²SCAN+rVV10", "program": "Our DFT code, and our DFT code for spin–orbit coupling"}, "notes": ["A learned potential took the relaxation's first steps, and DFT finished it. No distortion of lower symmetry was looked for, except any that an order of spins or orbitals brings, so the crystal may be unstable against one.", "The values with spin–orbit coupling rest on a further run, with no atom moved. All the others leave it out. In our tests on four compounds of Pb, formation energies lay 0.12 eV per atom below measured enthalpies on average without the coupling, and 0.03 below with it.", "The hull is built from a list of measured and predicted phases of these elements, in the same method. Most of those were relaxed by a learned potential and then loosely by DFT, which in a few left the potential's cell as it was.", "A label such as Na1 counts that element's sites, in the structure's order.", "Our list of phases has no other structure of this formula, so none was compared.", "Er is calculated as trivalent, with its 4f electrons held in the core, so their moment and levels are left out. Its PAW file is pslibrary's, regenerated with an added f projector that was set by agreement with VASP.", "Without spin–orbit coupling, the gap in r²SCAN+rVV10 of a compound of Pb, Bi or Po can be far wider than the real one, as it is in PbTe and Bi₂Te₃.", "With spin–orbit coupling a gap in r²SCAN+rVV10 is usually too narrow, so it needn't be nearer the real one than the gap without."], "structure": {"cell": {"a": 7.623, "b": 13.204, "c": 7.85, "beta": 108.88}, "sites": [["Na", "2a", 0, 0, 0], ["Na", "4g", 0, 0.3385, 0], ["Er", "4h", 0, 0.1675, 0.5], ["Bi", "2d", 0, 0.5, 0.5], ["Te", "4i", 0.2379, 0, 0.7334], ["Te", "8j", 0.2484, 0.3303, 0.7355]], "relaxed_in": "r²SCAN+rVV10", "before_relaxation": {"source": "a calculated one from the Alexandria database", "space_group": "C2/m", "cell": {"a": 7.698, "b": 13.338, "c": 7.999, "beta": 108.75}, "sites": [["Na", "2a", 0, 0, 0], ["Na", "4g", 0, 0.3392, 0], ["Er", "4h", 0, 0.1676, 0.5], ["Bi", "2d", 0, 0.5, 0.5], ["Te", "4i", 0.2364, 0, 0.7301], ["Te", "8j", 0.2477, 0.3301, 0.7324]]}}, "values": {"formation_energy_eV_per_atom": -1.241, "energy_above_hull_meV_per_atom": 5, "band_gap_eV": 2.22, "gap_is_direct": false, "least_direct_gap_eV": 2.4, "density_g_per_cm3": 6.12, "volume_Å3_per_atom": 31.15, "magnetic_order_without_4f_moments": "none", "formation_energy_with_spin_orbit_eV_per_atom": -1.212, "band_gap_with_spin_orbit_eV": 1.48, "least_direct_gap_with_spin_orbit_eV": 1.5, "dimensions_of_bonding": 3, "is_polar": false, "nearest_neighbours_Å": {"Er–Te": 3.06, "Bi–Te": 3.12, "Na–Te": 3.18}, "neighbours": {"Na1": "6 Te (2 at 3.18 and 4 at 3.23 Å) [NaTe₆ octahedron, angles 86 to 94°]", "Na2": "6 Te (2 at 3.20, 2 at 3.22 and 2 at 3.23 Å) [NaTe₆ octahedron, angles 85 to 96°]", "Er": "6 Te at 3.06 Å [ErTe₆ octahedron]", "Bi": "6 Te at 3.12 Å [BiTe₆ octahedron]", "Te1": "2 Er at 3.06 Å, 1 Bi at 3.12 Å and 3 Na (1 at 3.18 and 2 at 3.20 Å)", "Te2": "2 Er at 3.06 Å, 1 Bi at 3.12 Å and 3 Na (1 at 3.22 and 2 at 3.23 Å)"}, "lowest_mixture_of_other_formulas": [{"formula": "NaErTe2", "space_group": "R-3m", "share_of_atoms": 0.667, "formation_energy_eV_per_atom": -1.547, "structure_is_by_analogy": true}, {"formula": "NaBiTe2", "space_group": "R-3m", "share_of_atoms": 0.333, "formation_energy_eV_per_atom": -0.643, "structure_is_from": "the Materials Project"}], "energy_above_that_mixture_meV_per_atom": 5}, "notes_on_the_results": {"notes": ["Through its 6 Te, each Na shares edges with 6 Na, 4 Er and 2 Bi, and corners with 4 Er and 2 Bi. Through its 6 Te, Er shares edges with 6 Na, 3 Er and 3 Bi, and corners with 6 Na. Through its 6 Te, Bi shares edges with 6 Na and 6 Er, and corners with 6 Na.", "The formation energy is relative to bcc Na, hcp Er (with weak ferromagnetic 5d moments in r²SCAN+rVV10; another order or stacking of that metal may lie slightly lower), rhombohedral Bi and trigonal Te.", "Formation energies here have false steps from one lanthanide to the next. The energy above the hull mostly cancels these steps. These calculations overstate the lanthanides' contraction. In our r²SCAN tests against measured cells, insulators' volumes were typically 2% too large with Pr or Nd and 1 to 2% too small with Dy to Tm, against 0.5% too large with Y, La or Lu.", "No moments survive from a start with parallel spins.", "The band gap is indirect, from a point near k = (0.09, 0, −0.13) to the zone-boundary point k = (0, 1, 0). The least direct gap lies at the zone-boundary point k = (0, 1, 0). Here k is in the reciprocal axes of the conventional cell.", "The earlier builds can't add it with PAW files that hold 4f electrons in the core. The two runs' gaps are 1.46 eV with the coupling and 2.21 eV without it, and the gap that is given adds that change to the ground state's own."], "on_the_method": {"known_error": "On compounds with a large volume per atom in our tests, it missed measured formation enthalpies by 0.06 eV per atom and volumes by 1.7% on average. Its competing phases and elements may have used any of our builds. Put on one zero, their energies agreed within 0.13 meV per atom in nine of ten, but about one magnetic run in fifty ended in another state."}}, "run_times": {"relaxation_and_ground_state": ["The learned potential PET-OMat, first guess at the structure, which DFT may not use (12 atoms): 8 s on 4 vCPUs (AMD EPYC).", "Our DFT code, r²SCAN+rVV10 single point (12 atoms, 3×3×3 k-mesh, spin-polarised): 34 s on 4 vCPUs (Intel Xeon).", "Our DFT code, r²SCAN+rVV10 single point (12 atoms, 96 k-points): 12 s on 16 vCPUs (Intel Xeon).", "Our DFT code, r²SCAN+rVV10 relaxation (12 atoms, 3×3×3 k-mesh, 5 steps): 5 s on 16 vCPUs (AMD EPYC).", "Our DFT code, r²SCAN+rVV10 single point with band energies, 2 runs (12 atoms, 3×3×3 k-mesh): 8 s (bands at 33 k-points) and 11 s (bands at 72 k-points) on 16 vCPUs (Intel Xeon).", "Our DFT code, r²SCAN+rVV10 single point with band energies (12 atoms, 3×3×3 k-mesh, bands at 11 k-points): 16 s on 4 vCPUs (Intel Xeon).", "Our DFT code, r²SCAN+rVV10 single point with band energies (12 atoms, 3×3×3 k-mesh, bands at 11 k-points): 30 s on 4 vCPUs (Intel Xeon).", "Our DFT code, r²SCAN+rVV10+SOC single point with band energies (12 atoms, 3×3×3 k-mesh, bands at 11 k-points, with a search for the band edges over many further k-points): 2.3 min on 4 vCPUs (Intel Xeon).", "Together these used 25 vCPU-minutes."]}}